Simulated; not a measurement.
{"formula": "SrZnBr4", "space_group": "I4_1/a", "property": "effective masses", "method": {"name": "r²SCAN+rVV10 without spin–orbit coupling or phonons, as the bare bands' conductivity masses, averaged over each edge's carriers at 300 K", "program": "The DFT code and BoltzTraP2 26.3.1", "known_error": "In our tests against HSE06 with spin–orbit coupling, r²SCAN's mean masses were 8% off for the electrons of 12 semiconductors and 13% off for the holes of nine, which were mostly too light."}, "notes": ["A carrier's mass is the harmonic mean over directions.", "The distance to the next band is the least at one k-point, among the states within 0.1 eV of the edge.", "Spin–orbit coupling splits a degenerate valence top, and can make the holes' density-of-states mass lighter.", "The remaining notes are on the crystal's structure and ground state.", "The gap of a halide in r²SCAN+rVV10 is typically 25 to 35% too narrow, by our tests."], "structure": {"origin_choice": 2, "cell": {"a": 6.832, "c": 15.165}, "sites": [["Sr", "4a", 0, 0.25, 0.125], ["Zn", "4b", 0, 0.25, 0.625], ["Br", "16f", 0.1596, 0.0084, 0.2927]], "relaxed_in": "r²SCAN+rVV10", "starting_structure": "a calculated one, made by putting other elements into a structure from the Materials Project or the Crystallography Open Database and relaxing it with the learned potential PET-OMat"}, "values": {"electron_mass_mₑ": 0.35, "electron_masses_by_direction_mₑ": {"in the ab plane": 0.33, "along c": 0.42}, "electron_density_of_states_mass_mₑ": 0.35, "effective_density_of_conduction_states_at_300_K_per_cm3": 5.1e+18, "conduction_bottom_at": "Γ", "distance_to_the_next_conduction_band_eV": 1.49, "hole_mass_mₑ": 2.6, "hole_masses_by_direction_mₑ": {"in the ab plane": 1.9, "along c": 17}, "hole_density_of_states_mass_mₑ": 5.1, "effective_density_of_valence_states_at_300_K_per_cm3": 2.9e+20, "valence_top_at": "Γ", "distance_to_the_next_valence_band_eV": 0.0}, "ground_state": {"method": "r²SCAN+rVV10", "program": "dft", "energy_above_hull_meV_per_atom": 13, "magnetic_order": "none"}, "notes_on_the_results": {"notes": ["Two bands meet at the valence top, to within 5 meV.", "The remaining notes are on the crystal's structure and ground state.", "The crystal lies 13 meV per atom above another structure of this formula, one built by analogy with a form of BaZnCl₄, in space group Pnna."]}, "run_times": {"this_property": ["r²SCAN+rVV10 single point with band energies (12 atoms, 32 k-points, bands at 26 k-points): 16 s on 4 vCPUs (Intel Xeon).", "r²SCAN+rVV10 single point with band energies, 5 runs (12 atoms, 32 k-points): from 10 s (bands at 257 k-points) to 41 s (bands at 320 k-points) on 16 vCPUs (Intel Xeon), summing to 1.7 min.", "BoltzTraP2, band interpolation and Boltzmann transport (12 atoms, 5 bands, 474 irreducible k-points): 8 s on 4 vCPUs (AMD EPYC).", "Together these used 29 vCPU-minutes."]}}